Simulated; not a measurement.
{"formula": "Bi4GeS7", "space_group": "P-3m1", "property": "electric field gradients and quadrupole couplings", "method": {"name": "r²SCAN+rVV10", "program": "dft", "known_error": "In our tests on 74 crystals, 83 quadrupole couplings of various elements lay typically 10% from the measured ones, and within 25% four times in five, though small ones can be far off."}, "notes": ["The gradients are for atoms at rest. Vzz is the tensor's principal value of largest size. A coupling is the size of eQVzz/h, for the isotope's tabulated quadrupole moment Q (Stone, IAEA, INDC(NDS)-0833, 2021, and for Bi arXiv:2503.19488). A site's number counts its element's sites in the structure's order. The gradients are calculated with harder PAW data than usual, which can change the gradients at elements other than Bi by about a tenth.", "Spin–orbit coupling is left out, which can move the gradients at and beside Bi. In our tests it moved some heavy elements' by next to nothing, and Bi's in Bi₂Se₃ by over half.", "The remaining notes are on the crystal's structure and ground state.", "The ground state's two gaps alone don't show whether spin–orbit coupling has inverted the bands.", "Without spin–orbit coupling, the gap in r²SCAN+rVV10 of a compound of Pb, Bi or Po can be far wider than the real one, as it is in PbTe and Bi₂Te₃.", "With spin–orbit coupling a gap in r²SCAN+rVV10 is usually too narrow, unless the bands are inverted, so it needn't be nearer the real one than the gap without."], "values": {"sites": {"Bi1": {"Vzz_1e21_V_per_m2": 0.93, "asymmetry": 0.0, "Vzz_axis": "along c", "isotope": "209Bi", "quadrupole_coupling_size_MHz": 9.5, "highest_NQR_line_MHz": 1.58}, "Bi2": {"Vzz_1e21_V_per_m2": 2.81, "asymmetry": 0.0, "Vzz_axis": "along c", "isotope": "209Bi", "quadrupole_coupling_size_MHz": 28.6, "highest_NQR_line_MHz": 4.77}, "Ge": {"Vzz_1e21_V_per_m2": 0.26, "asymmetry": 0.0, "isotope": "73Ge", "quadrupole_coupling_size_MHz": 1.24, "highest_NQR_line_MHz": 0.206}, "S1": {"Vzz_1e21_V_per_m2": 3.68, "asymmetry": 0.0, "isotope": "33S", "quadrupole_coupling_size_MHz": 6.18, "highest_NQR_line_MHz": 3.09}, "S2": {"Vzz_1e21_V_per_m2": -2.69, "asymmetry": 0.0, "isotope": "33S", "quadrupole_coupling_size_MHz": 4.51, "highest_NQR_line_MHz": 2.25}, "S3": {"Vzz_1e21_V_per_m2": -2.55, "asymmetry": 0.0, "isotope": "33S", "quadrupole_coupling_size_MHz": 4.28, "highest_NQR_line_MHz": 2.14}, "S4": {"Vzz_1e21_V_per_m2": 1.01, "asymmetry": 0.0, "isotope": "33S", "quadrupole_coupling_size_MHz": 1.7, "highest_NQR_line_MHz": 0.851}}}, "structure": {"cell": {"a": 3.984, "c": 21.875}, "sites": [["Bi", "2d", "1/3", "2/3", 0.1546], ["Bi", "2d", "1/3", "2/3", 0.4142], ["Ge", "1a", 0, 0, 0], ["S", "1b", 0, 0, 0.5], ["S", "2c", 0, 0, 0.2208], ["S", "2d", "1/3", "2/3", 0.652], ["S", "2d", "1/3", "2/3", 0.9321]], "relaxed_in": "r²SCAN+rVV10", "starting_structure": "a calculated one, made by putting other elements into a structure from the Materials Project or the Crystallography Open Database and relaxing it with the learned potential PET-OMat"}, "ground_state": {"method": "r²SCAN+rVV10", "program": "dft", "energy_above_hull_meV_per_atom": 55, "magnetic_order": "none"}, "notes_on_the_results": {"notes": ["By Löwdin's projections, Bi1's p orbital along the axis of Vzz holds 0.73 electrons, and the two across it 0.74 each on average; Bi2's p orbital along the axis of Vzz holds 0.73 electrons, and the two across it 0.74 each on average. These counts move charge from anions to cations, so they compare only between sites with like neighbours, and to about 0.03 electron. In our tests an imbalance of under 0.2 electron followed the gradient poorly."]}, "run_times": {"this_property": ["r²SCAN+rVV10 single point with electric field gradients (12 atoms, 200 k-points, 800 eV cutoff): 46 s on 4 vCPUs (AMD EPYC).", "r²SCAN+rVV10 single point (12 atoms, 200 k-points): 16 s on 4 vCPUs (AMD EPYC).", "Together these used 4.1 vCPU-minutes."]}}